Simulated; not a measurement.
{"formula": "Ti4MnIr5", "space_group": "P4/mmm", "property": "plasma frequency and Fermi velocity", "method": {"name": "r²SCAN", "program": "The DFT code and BoltzTraP2 26.3.1", "known_error": "In our tests on 28 metals, its plasma frequencies missed the measured ones by 13% in the median and were mostly too high, most of all in the magnets Fe and FeSn, at 1.7 and 2.6 times the measured."}, "notes": ["BoltzTraP2 interpolated the bands from 2277 irreducible k-points. The sums over the Fermi surface are at 300 K, without spin–orbit coupling. The plasma frequency is Drude's, unscreened. All electrons are taken to have one mean free path λ, which isn't calculated. Correlations that make electrons heavier are left out.", "These are the figures of the magnetic order that is given, and can change much with that order.", "The remaining notes are on the crystal's structure and ground state.", "r²SCAN can give a metal moments that are too large, or that the real one lacks, and can choose the wrong order."], "caution": "The crystal's structure or ground state is in some doubt; see the notes after the results.", "structure": {"cell": {"a": 3.167, "c": 14.768}, "sites": [["Ti", "2g", 0, 0, 0.1965], ["Ti", "2g", 0, 0, 0.3999], ["Mn", "1a", 0, 0, 0], ["Ir", "1d", 0.5, 0.5, 0.5], ["Ir", "2h", 0.5, 0.5, 0.1024], ["Ir", "2h", 0.5, 0.5, 0.3008]], "relaxed_in": "r²SCAN", "starting_structure": "a calculated one from the Alexandria database"}, "values": {"plasma_frequency_eV": 4.57, "rms_fermi_velocity_1e5_m_per_s": 4.05, "resistivity_times_mean_free_path_1e-16_ohm_m2": 9.95, "lowest_plasma_frequency_eV": 2.06, "highest_plasma_frequency_eV": 5.4, "resistivity_times_mean_free_path_along_best_axis_1e-16_ohm_m2": 7.15, "resistivity_times_mean_free_path_along_worst_axis_1e-16_ohm_m2": 45.9, "spin_polarisation_of_current_percent": 8}, "ground_state": {"method": "r²SCAN", "program": "dft", "energy_above_hull_meV_per_atom": 55, "magnetic_order": "ferromagnetic", "kind_of_order_is_decided_in_this_method": false}, "notes_on_the_results": {"notes": ["The plasma frequency is 5.40 eV in the ab plane and 2.06 along c, with a root mean square of 4.57.", "The resistivity times λ is 7.15 × 10⁻¹⁶ Ω m² in the ab plane and 45.9 along c, with a harmonic mean of 9.95.", "The mean plasma frequency is 3.36 eV for the majority spin and 3.10 eV for the minority spin, which add in squares. In these sums the two spins have 0.37 and 0.36 states per eV and atom, with root-mean-square velocities of 4.18 and 3.91 × 10⁵ m/s. With one relaxation time, the current's spin polarisation is 8%, in favour of the majority spin.", "The remaining notes are on the crystal's structure and ground state.", "The magnetic order is undecided, since the lowest states are too close to rank with confidence."]}, "run_times": {"this_property": ["r²SCAN single point with band energies, 14 runs (10 atoms, 576 k-points, spin-polarised): from 14 s (bands at 63 k-points) to 33 s (bands at 320 k-points) on 16 vCPUs (AMD EPYC), summing to 6.2 min.", "BoltzTraP2, band interpolation and Boltzmann transport, 5 runs (10 atoms): from 6 s (18 bands, 63 irreducible k-points) to 49 s (19 bands, 2,277 irreducible k-points) on 4 vCPUs (AMD EPYC), summing to 84 s.", "Together these used 1.7 vCPU-hours."]}}